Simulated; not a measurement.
{"formula": "CuInW2O8", "space_group": "C2/c", "property": "point defect", "of": {"defect": "N on O's site", "site": ["O", "8f", 0.1419, 0.0502, 0.0563]}, "method": {"name": "HSE06 supercell at one k-point, with the atoms held where r²SCAN left them after a search in PBEsol, and corrected for its size", "program": "VASP 6.6.1, with our DFT code for the band gap and the permittivities, and pydefect 0.10.1 for the correction"}, "notes": ["Only the nearest neighbours are listed, so longer bonds may be left out.", "The remaining notes are on the crystal's structure and ground state.", "r²SCAN puts Cu's and Ag's filled d levels too high, so such a compound's gap is typically 0.8 to 1.5 eV too narrow, and can close."], "caution": "Some of these results are doubtful; see the notes after them.", "values": {"host_band_gap_eV": 1.68, "stable_charges": [0, -1], "transition_levels": [{"charges": "0/-1", "above_valence_band_eV": null, "below_conduction_band_eV": null}]}, "structure": {"cell": {"a": 9.583, "b": 11.667, "c": 4.97, "beta": 91.46}, "sites": [["Cu", "4e", 0, 0.1554, 0.25], ["In", "4e", 0, 0.6619, 0.25], ["W", "8f", 0.2412, 0.0883, 0.7474], ["O", "8f", 0.1187, 0.1877, 0.5963], ["O", "8f", 0.1292, 0.3178, 0.1024], ["O", "8f", 0.1454, 0.4474, 0.5618], ["O", "8f", 0.1419, 0.0502, 0.0563]], "relaxed_in": "r²SCAN", "starting_structure": "a measured one from the Crystallography Open Database"}, "ground_state": {"method": "r²SCAN", "program": "our DFT code", "energy_above_hull_meV_per_atom": 0, "magnetic_order": "none"}, "notes_on_the_results": {"notes": ["Charges from +1 to −1 were calculated, in a supercell of 96 atoms whose images lie 9.9 Å apart. There, at one mean-value k-point, away from Γ, VASP relaxed ten defect structures with PBEsol, and then, with r²SCAN, the best at each charge that the defect held. A relaxation stops, often at its first step in the second functional, once it is predicted to gain under 4 meV more in the first or 8 meV in the second, and that gain is counted. One that runs out of steps may have up to 50 meV left. The size correction (after Kumagai and Oba) uses a static permittivity of 14 to 22 by axis. Of three sites it is on the one that is lowest at a charge of −1, by 0.06 and 0.17 eV in PBEsol. Its other charges were started only there, and on another site its levels may differ. Of the four sites that O has, only three were calculated.", "VASP then ran HSE06 on two of the defect's structures and on the perfect cell, with the atoms held. Those are the states that were stable in r²SCAN or might become so, and the hybrid hasn't tested any other charge. The valence-band top is the perfect cell's highest level, moved by r²SCAN's step from its k-point to the true top, and the gap of 1.7 eV is HSE06's by our DFT code. These values leave out spin–orbit coupling, which hardly changes the ground state's gap.", "A carrier is widely spread in the hybrid. In so small a cell its exchange with itself and the size correction then make its level too deep, so that isn't settled. In our tests such acceptors came out 0.15 to 0.35 eV deeper than measured.", "As the Fermi level rises through the gap, the defect's charge goes from 0 to −1. (0/−1) isn't settled, and came out 0.42 eV above the valence-band top and 1.26 eV below the conduction-band bottom. No positive state was found to be stable in the gap.", "Counting from the valence-band top, the study from r²SCAN's energies, in the same gap, has (0/−1) shallow, about 0.09 eV from the valence-band top by a hydrogen-like model.", "At a charge of −1, it has 2 W at 1.84 to 2.02 Å and 1 Cu at 1.93 Å, where O had 2 W at 1.88 to 2.09 Å and 1 Cu at 2.09 Å. At a charge of 0, with one unpaired electron and 62% of the atoms' spin on two Cu, it has 2 W at 1.84 to 2.02 Å and 1 Cu at 1.94 Å, where O had 2 W at 1.88 to 2.09 Å and 1 Cu at 2.09 Å.", "At a charge of 0, HSE06 leaves a force of 1.3 eV/Å, net of any in the perfect cell, on an atom, so that state might gain up to some tenths of an eV by relaxing. At a charge of 0 a carrier has a wide orbital, which in so small a cell gains up to 0.12 eV too much by exchange with itself, so it may be bound that much less."], "on_the_method": {"known_error": "Only two deep acceptors' levels were checked, which were 0.06 and 0.13 eV deeper than measured."}}, "run_times": {"this_property": ["Our DFT code, r²SCAN single point (24 atoms, 36 k-points): 14 s on 4 vCPUs (AMD EPYC).", "Our DFT code, HSE06 single point with band energies (24 atoms, 54 k-points, bands at 4 k-points): 4.3 min on 16 vCPUs (AMD EPYC).", "Our DFT code, r²SCAN single point with band energies (24 atoms, 90 k-points, bands at 4 k-points): 10 s on 16 vCPUs (AMD EPYC).", "Our DFT code, r²SCAN DFPT Γ-point phonons, permittivity and Born charges with their ground state (24 atoms, 80 k-points, further k-points of its own for the field's response): 4.9 min on 16 vCPUs (AMD EPYC).", "pydefect, finite-size charge corrections, 11 runs: 2 to 3 s each on 4 vCPUs, summing to 24 s.", "Its runs, timed or not, include those on the perfect crystal, and the semilocal search for the defect's structures."]}}